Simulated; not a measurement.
{"formula": "K2BaO2", "space_group": "P-3m1", "property": "band gap", "method": {"name": "HSE06, without phonons or spin–orbit coupling, but for the values that name the coupling", "program": "dft", "known_error": "In our tests on 150 semiconductors to which it gave 1 to 4 eV, HSE06 missed the measured gap by 0.3 eV on average, and was up to about 1 eV too narrow in ionic ones."}, "caution": "The crystal's structure or ground state is in some doubt; see the notes after the results.", "structure": {"cell": {"a": 4.11, "c": 7.089}, "sites": [["K", "2d", "1/3", "2/3", 0.3613], ["Ba", "1a", 0, 0, 0], ["O", "2d", "1/3", "2/3", 0.7888]], "relaxed_in": "r²SCAN+rVV10", "starting_structure": "a calculated one from the Alexandria database"}, "values": {"band_gap_eV": 3.76, "gap_type": "indirect", "valence_top_at": "H", "conduction_bottom_at": "Γ", "least_direct_gap_eV": 4.17, "least_direct_gap_at": "Γ", "band_gap_with_spin_orbit_eV": 3.76}, "ground_state": {"method": "r²SCAN+rVV10", "program": "dft", "energy_above_hull_meV_per_atom": 40, "band_gap_eV": 2.76, "magnetic_order": "none"}, "notes_on_the_results": {"notes": ["Spin–orbit coupling doesn't change the gap in r²SCAN on this structure, and so is taken not to change HSE06's.", "The remaining notes are on the crystal's structure and ground state.", "The crystal's strongest bonds, judged by their lengths, formed layers before its relaxation, and now form a three-dimensional network."]}, "run_times": {"this_property": ["HSE06 single point (5 atoms, 144 k-points): 31 s on 16 vCPUs (Intel Xeon).", "r²SCAN single point, 2 runs (5 atoms): 3 s (144 k-points) and 7 s (450 k-points) on 4 vCPUs.", "r²SCAN single point with band energies, 2 runs (5 atoms, 144 k-points): 6 s (bands at 11 k-points) and 8 s (bands at 70 k-points) on 4 vCPUs (Intel Xeon Platinum 8259CL).", "r²SCAN+SOC single point with band energies (5 atoms, 144 k-points, with a search for the band edges over many further k-points): 5 s on 16 vCPUs (AMD EPYC).", "Together these used 11 vCPU-minutes.", "Of these, the runs added for a study of the band edges with spin–orbit coupling (methods run: r²SCAN, r²SCAN+SOC) used 2.9 vCPU-minutes.", "A calculation may also rest on runs that weren't added for it."]}}